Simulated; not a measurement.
{"material": "amorphous SiO₂/largely crystalline HfO₂ with an oxide layer of 50% V and 50% Y", "family": "dipole layers between amorphous silica and largely crystalline hafnia", "design": {"dopant": "V", "codopant": "Y", "share": 50}, "added_cations_1e14_per_cm2": {"V": 3.63, "Y": 3.63}, "method": "Learned potentials made this structure. NEP89 quenched the two films, and PET-MAD relaxed them, and then, with every mass set to 25 u, melted the middle of the stack at 5000 K, held it at 3200 K for 4.5 ps, cooled it to 1400 K in 9 ps and then to 100 K, and relaxed it. r²SCAN at 500 eV (PAW, Γ point, dipole correction) then relaxed it for up to 12 steps, towards 0.12 eV/Å. Atoms tagged 0 stayed where the potentials put them, and those tagged 2 moved as one body. The undoped stacks' and crystalline oxides' values were calculated beforehand in the DFT code, with the same PAW files. A threshold shift is the vacuum step of a blank, which is the same stack with a layer of HfO₂, less this stack's.", "check_against_measurements": "This method missed its check: for six elements, differences between mean shifts were 0.32 V off, where 0.25 was allowed and predicting no change gives 0.44. That supports a large change's direction, and not its size. The other quantities are unchecked. No measured shift was compared for V. Measured with Y alone, in other stacks: −0.14 V for 0.1 nm of its oxide, and −0.22 V for 0.7 nm (Zheng et al., IEEE Transactions on Electron Devices, 2022).", "limits": "There is no silicon channel, gate metal or fixed charge, and the layer was put at the interface by hand. The potentials have no explicit long-range electrostatics. PET-MAD's energies favour large dipoles more than r²SCAN's do, so it probably exaggerates differences between layers. The slab's free faces can set its gap. The melt's height is fixed by an assumed volume for each oxide, which the added thickness mostly repeats.", "note": "This is one small glass. Its step scatters from glass to glass by 0.6 to 1.2 V, depending on the layer, so only the mean of many is a prediction. A state's shares are as the DFT code divides it among the atoms, and another division would give other shares.", "zero_of_the_shifts": "The blank only adds HfO₂ to HfO₂, which should shift nothing, yet its vacuum step lies 0.26 ± 0.05 V from that of the stack with no layer, for an unknown cause. So the zero of these shifts is unsure by about that much, and those from the blank were mostly more negative than the measured ones. This layer's mean shift is negative from the blank and positive from the stack with no layer, so the calculation doesn't show which way it moves a threshold.", "threshold_shift_of_all_cells_V": {"mean": -0.261, "standard_error": 0.068, "cells": 127, "mean_from_the_stack_with_no_layer": 0.007}, "r2SCAN": {"vacuum_step_hafnia_less_silica_eV": -0.017, "slab_gap_eV": 2.403, "highest_filled_state_shares": {"O": 0.95, "Si": 0.0, "Hf": 0.05, "Y": 0.0, "V": 0.0}, "lowest_empty_state_shares": {"O": 0.29, "Si": 0.0, "Hf": 0.02, "Y": 0.01, "V": 0.68}, "threshold_shift_V": -1.907, "largest_force_left_eV_per_angstrom": 0.11, "dopants": {"V": {"effective_coordination_number": 3.71, "oxygen_bond_angstrom": 1.704, "share_of_its_oxygens_on_Si": 0.2, "share_of_its_oxygens_on_Hf": 0.33}, "Y": {"effective_coordination_number": 5.7, "oxygen_bond_angstrom": 2.301, "share_of_its_oxygens_on_Si": 0.22, "share_of_its_oxygens_on_Hf": 0.52}}, "Si_O_Si_bridges": 45, "oxygens_on_one_Si": 6, "O_O_bonds": 0}, "structure_from_the_learned_potentials": {"cell_angstrom": [10.5, 10.5, 30.0], "elements": "O O O O O Si O Si O O O O Si O Si O Si O Si O O O O Si O Si Si Si O Si O O O Si O Si Si O Si Si O O Si O O Si O Si O O O O O O O Si Si O O O O Si O O O O O O Si O O Si O O O O Hf O Hf Hf Hf Hf O O O O O O O Hf O O O O O O Hf O Hf Hf O O O O O O Hf O O O O Hf O Hf O O O Hf O Hf O O O O Hf O O O O O Hf Hf Hf O O Hf Hf O O Hf O Hf Hf Hf Y O V O O Y Y O O O O O O V O O Y O V O V O O O", "tags": "111010001010100110011111111010010001111111010010001100111010000001000010112111222221212221211121221211112122112121212222221122122212111112112112111111111111111111111111", "positions_angstrom": [[4.21, 1.758, 10.587], [2.356, 7.532, 9.94], [5.948, 5.64, 11.859], [7.817, 4.798, 8.231], [0.163, 4.161, 12.363], [1.522, 1.25, 6.48], [5.402, 3.393, 7.974], [4.64, 0.647, 6.612], [6.599, 0.016, 13.28], [2.52, 8.545, 5.66], [4.217, 4.612, 10.024], [1.077, 5.396, 6.961], [4.605, 0.416, 9.756], [9.558, 6.74, 8.192], [8.636, 4.002, 7.075], [9.642, 0.859, 9.538], [3.222, 7.345, 11.278], [3.071, 0.876, 6.366], [10.462, 2.067, 8.834], [4.761, 7.571, 10.787], [2.341, 8.15, 12.405], [7.34, 6.744, 9.831], [4.112, 1.14, 13.228], [9.684, 5.447, 12.045], [8.3, 10.313, 11.395], [1.179, 9.214, 15.012], [6.84, 9.858, 11.839], [1.106, 8.886, 6.378], [8.434, 5.539, 13.006], [4.436, 5.568, 5.979], [0.708, 10.421, 5.918], [0.614, 2.958, 10.026], [4.964, 9.688, 5.978], [10.241, 6.297, 6.773], [1.336, 2.779, 5.875], [0.662, 8.304, 12.308], [4.524, 4.891, 11.566], [0.244, 9.443, 11.227], [3.746, 2.187, 12.086], [9.776, 0.262, 11.051], [3.276, 5.866, 12.042], [9.353, 5.218, 10.439], [2.011, 4.146, 6.507], [10.311, 1.468, 12.005], [1.316, 8.785, 8.004], [4.153, 4.334, 8.459], [2.193, 2.589, 12.108], [5.995, 3.208, 6.45], [0.04, 7.7, 5.995], [4.352, 5.691, 7.6], [1.37, 1.293, 17.903], [0.132, 6.807, 12.03], [7.597, 3.036, 6.344], [9.241, 5.176, 6.106], [3.214, 10.035, 9.759], [0.665, 2.81, 11.64], [6.327, 7.058, 11.049], [9.753, 3.099, 7.816], [6.889, 8.228, 11.998], [5.626, 4.54, 5.585], [3.855, 8.33, 7.899], [4.02, 8.399, 6.269], [4.667, 7.1, 5.533], [5.421, 1.825, 5.846], [1.115, 1.322, 8.025], [5.786, 10.224, 10.635], [2.792, 3.655, 7.86], [5.012, 0.698, 8.196], [2.661, 8.774, 8.922], [3.067, 4.83, 5.465], [4.564, 3.572, 12.459], [8.626, 5.834, 9.161], [7.826, 8.52, 16.953], [5.652, 5.79, 20.924], [2.218, 2.036, 24.534], [5.737, 0.543, 20.871], [3.884, 6.748, 20.262], [9.16, 8.04, 21.16], [7.468, 8.434, 24.106], [2.217, 5.847, 23.011], [0.468, 8.435, 24.109], [0.468, 3.183, 24.109], [7.468, 6.961, 22.718], [9.31, 0.831, 20.898], [0.467, 9.685, 22.524], [9.195, 5.239, 20.717], [0.469, 1.712, 22.719], [5.719, 7.289, 24.533], [0.468, 4.435, 22.526], [7.307, 8.42, 20.663], [9.216, 9.728, 24.48], [8.209, 5.837, 16.306], [4.65, 5.968, 14.83], [3.929, 3.555, 18.018], [9.217, 2.036, 24.532], [3.096, 2.018, 15.859], [3.969, 8.434, 24.11], [7.467, 1.711, 22.718], [10.114, 1.095, 16.691], [5.717, 5.847, 23.011], [10.445, 7.282, 16.961], [2.265, 0.611, 20.833], [4.175, 9.957, 15.589], [5.697, 7.299, 16.984], [2.218, 7.287, 24.535], [6.182, 5.042, 18.338], [5.717, 0.598, 23.008], [9.218, 7.287, 24.534], [7.047, 3.072, 19.64], [2.289, 5.657, 20.92], [3.966, 4.433, 22.528], [0.496, 8.45, 20.735], [7.467, 9.684, 22.523], [1.848, 3.249, 17.351], [3.966, 9.684, 22.525], [3.86, 9.683, 18.405], [2.215, 9.729, 24.483], [2.217, 0.598, 23.009], [0.468, 6.962, 22.72], [9.218, 0.599, 23.008], [5.718, 2.038, 24.533], [5.717, 4.479, 24.485], [0.306, 4.811, 17.82], [3.489, 6.635, 18.333], [7.468, 3.183, 24.109], [3.968, 1.711, 22.72], [2.164, 8.018, 15.513], [3.967, 6.96, 22.722], [7.466, 4.434, 22.526], [2.215, 4.478, 24.486], [7.255, 4.981, 20.118], [9.218, 5.848, 23.01], [7.572, 1.09, 19.796], [1.172, 3.207, 19.513], [2.647, 4.906, 16.22], [0.58, 1.225, 19.769], [3.992, 10.016, 20.356], [9.217, 4.477, 24.482], [0.678, 6.987, 19.392], [4.495, 5.469, 16.845], [5.718, 9.729, 24.482], [0.559, 5.073, 20.003], [5.802, 3.051, 17.816], [3.968, 3.183, 24.11], [2.478, 6.106, 14.442], [5.994, 1.216, 15.671], [10.085, 5.785, 16.48], [0.322, 5.595, 15.007], [9.218, 1.431, 18.432], [5.717, 9.795, 17.187], [1.865, 8.375, 17.899], [1.896, 0.042, 14.37], [2.645, 8.358, 20.509], [5.873, 4.018, 16.084], [7.466, 9.669, 19.247], [0.209, 8.704, 13.803], [5.25, 8.308, 20.495], [7.144, 1.269, 14.473], [0.454, 9.754, 16.339], [7.626, 6.923, 19.173], [6.721, 4.938, 14.268], [0.532, 9.699, 19.247], [3.432, 0.745, 14.858], [6.214, 1.14, 18.197], [7.341, 7.034, 17.393], [7.189, 2.82, 13.832], [8.618, 0.897, 15.276], [0.371, 2.756, 16.068]]}, "structure_after_r2SCAN": {"cell_angstrom": [10.5, 10.5, 30.0], "elements": "O O O O O Si O Si O O O O Si O Si O Si O Si O O O O Si O Si Si Si O Si O O O Si O Si Si O Si Si O O Si O O Si O Si O O O O O O O Si Si O O O O Si O O O O O O Si O O Si O O O O Hf O Hf Hf Hf Hf O O O O O O O Hf O O O O O O Hf O Hf Hf O O O O O O Hf O O O O Hf O Hf O O O Hf O Hf O O O O Hf O O O O O Hf Hf Hf O O Hf Hf O O Hf O Hf Hf Hf Y O V O O Y Y O O O O O O V O O Y O V O V O O O", "tags": "111010001010100110011111111010010001111111010010001100111010000001000010112111222221212221211121221211112122112121212222221122122212111112112112111111111111111111111111", "positions_angstrom": [[4.201, 1.781, 10.521], [2.374, 7.503, 9.901], [5.966, 5.613, 11.826], [7.817, 4.798, 8.231], [0.18, 4.145, 12.329], [1.522, 1.25, 6.48], [5.402, 3.393, 7.974], [4.64, 0.647, 6.612], [6.72, 0.093, 13.17], [2.52, 8.545, 5.66], [4.22, 4.607, 10.015], [1.077, 5.396, 6.961], [4.608, 0.415, 9.748], [9.558, 6.74, 8.192], [8.636, 4.002, 7.075], [9.625, 0.856, 9.494], [3.256, 7.336, 11.231], [3.071, 0.876, 6.366], [10.462, 2.067, 8.834], [4.785, 7.537, 10.719], [2.412, 8.189, 12.337], [7.369, 6.752, 9.835], [4.19, 1.075, 13.093], [9.761, 5.466, 11.989], [8.349, 10.134, 11.259], [1.246, 9.201, 14.914], [6.872, 9.829, 11.782], [1.106, 8.886, 6.378], [8.503, 5.649, 12.917], [4.436, 5.568, 5.979], [0.708, 10.421, 5.918], [0.623, 2.934, 10.024], [4.964, 9.688, 5.978], [10.241, 6.297, 6.773], [1.336, 2.779, 5.875], [0.733, 8.308, 12.226], [4.536, 4.88, 11.555], [0.331, 9.45, 11.136], [3.741, 2.168, 12.032], [9.792, 0.217, 10.987], [3.299, 5.871, 12.008], [9.394, 5.201, 10.398], [2.011, 4.146, 6.507], [10.256, 1.439, 11.964], [1.316, 8.785, 8.004], [4.153, 4.334, 8.459], [2.174, 2.504, 12.1], [5.995, 3.208, 6.45], [0.04, 7.7, 5.995], [4.352, 5.691, 7.6], [1.484, 1.276, 17.743], [0.243, 6.802, 11.923], [7.597, 3.036, 6.344], [9.241, 5.176, 6.106], [3.218, 10.029, 9.758], [0.652, 2.77, 11.639], [6.339, 7.042, 11.043], [9.753, 3.099, 7.816], [6.834, 8.211, 12.023], [5.626, 4.54, 5.585], [3.855, 8.33, 7.899], [4.02, 8.399, 6.269], [4.667, 7.1, 5.533], [5.421, 1.825, 5.846], [1.115, 1.322, 8.025], [5.799, 10.221, 10.602], [2.792, 3.655, 7.86], [5.012, 0.698, 8.196], [2.661, 8.774, 8.922], [3.067, 4.83, 5.465], [4.521, 3.559, 12.433], [8.626, 5.834, 9.161], [7.958, 8.522, 16.776], [5.78, 5.79, 20.75], [2.338, 2.027, 24.357], [5.857, 0.528, 20.696], [4.013, 6.74, 20.112], [9.274, 8.006, 21.004], [7.588, 8.425, 23.93], [2.336, 5.839, 22.834], [0.588, 8.426, 23.932], [0.588, 3.174, 23.932], [7.588, 6.952, 22.542], [9.436, 0.819, 20.73], [0.587, 9.676, 22.348], [9.317, 5.222, 20.538], [0.588, 1.703, 22.542], [5.839, 7.28, 24.356], [0.588, 4.426, 22.349], [7.427, 8.413, 20.502], [9.336, 9.719, 24.303], [8.325, 5.806, 16.159], [4.771, 5.986, 14.73], [4.048, 3.534, 17.884], [9.337, 2.027, 24.356], [3.251, 1.954, 15.746], [4.088, 8.425, 23.933], [7.587, 1.702, 22.542], [10.238, 1.118, 16.552], [5.837, 5.838, 22.834], [10.542, 7.259, 16.814], [2.389, 0.61, 20.66], [4.342, 9.901, 15.438], [5.831, 7.291, 16.869], [2.337, 7.278, 24.358], [6.291, 5.028, 18.187], [5.836, 0.589, 22.831], [9.337, 7.278, 24.357], [7.167, 3.061, 19.482], [2.412, 5.655, 20.747], [4.085, 4.424, 22.351], [0.602, 8.442, 20.577], [7.587, 9.676, 22.346], [1.974, 3.234, 17.218], [4.085, 9.675, 22.349], [3.986, 9.689, 18.238], [2.335, 9.72, 24.306], [2.337, 0.59, 22.832], [0.588, 6.953, 22.543], [9.338, 0.59, 22.831], [5.837, 2.029, 24.357], [5.837, 4.47, 24.308], [0.434, 4.812, 17.667], [3.607, 6.626, 18.185], [7.587, 3.174, 23.932], [4.088, 1.702, 22.543], [2.24, 8.012, 15.4], [4.087, 6.951, 22.546], [7.585, 4.426, 22.349], [2.334, 4.469, 24.309], [7.378, 4.965, 19.959], [9.338, 5.839, 22.833], [7.696, 1.088, 19.641], [1.3, 3.197, 19.348], [2.772, 4.88, 16.099], [0.703, 1.218, 19.621], [4.113, 10.01, 20.189], [9.337, 4.468, 24.305], [0.788, 6.977, 19.232], [4.621, 5.462, 16.737], [5.838, 9.72, 24.305], [0.683, 5.068, 19.844], [5.918, 3.03, 17.678], [4.088, 3.174, 23.933], [2.586, 6.102, 14.366], [6.117, 1.259, 15.548], [10.202, 5.765, 16.325], [0.437, 5.606, 14.84], [9.327, 1.46, 18.273], [5.856, 9.776, 17.063], [1.99, 8.372, 17.785], [2.006, 0.008, 14.28], [2.761, 8.35, 20.31], [5.983, 4.006, 15.952], [7.608, 9.659, 19.089], [0.259, 8.714, 13.708], [5.369, 8.301, 20.314], [7.267, 1.34, 14.356], [0.521, 9.747, 16.228], [7.752, 6.916, 19.005], [6.843, 5.0, 14.221], [0.644, 9.698, 19.095], [3.562, 0.682, 14.74], [6.348, 1.12, 18.049], [7.488, 7.038, 17.238], [7.304, 2.891, 13.715], [8.744, 0.939, 15.121], [0.506, 2.771, 15.914]]}, "run_times": ["melt and quench of 2 cells with the learned potential PET-MAD, 64 runs (168 atoms): 2,280 to 5,525 s each on 4 vCPUs (AMD EPYC, Intel Xeon).", "r²SCAN relaxation, 128 runs (168 atoms): 89 to 735 s each on 16 vCPUs (AMD EPYC, Intel Xeon).", "HSE06 single point, 4 runs (168 atoms): 454 to 712 s each on 16 vCPUs (AMD EPYC)."]}